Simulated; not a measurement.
{"formula": "CdHCl3", "space_group": "P2_1/m", "property": "effective masses", "method": {"name": "r²SCAN+rVV10 without spin–orbit coupling or phonons, as the bare bands' conductivity masses, averaged over each edge's carriers at 300 K", "program": "The DFT code and BoltzTraP2 26.3.1", "known_error": "In our tests against HSE06 with spin–orbit coupling, r²SCAN's mean masses were 8% off for the electrons of 12 semiconductors and 13% off for the holes of nine, which were mostly too light."}, "notes": ["A carrier's mass is the harmonic mean over directions.", "The distance to the next band is the least at one k-point, among the states within 0.1 eV of the edge.", "Coordinates of k are in the reciprocal axes of the conventional cell.", "The remaining notes are on the crystal's structure and ground state.", "The gap of a halide in r²SCAN+rVV10 is typically 25 to 35% too narrow, by our tests."], "caution": "The crystal's structure or ground state is in some doubt; see the notes after the results.", "values": {"electron_mass_mₑ": 0.44, "electron_masses_by_direction_mₑ": {"along b": 0.41, "at 2° from [101]": 0.42, "at 17° from [10−1]": 0.51}, "electron_density_of_states_mass_mₑ": 0.43, "effective_density_of_conduction_states_at_300_K_per_cm3": 7.1e+18, "conduction_bottom_at": "Γ", "distance_to_the_next_conduction_band_eV": 0.59, "hole_mass_mₑ": 1.8, "hole_masses_by_direction_mₑ": {"along b": 0.73, "at 12° from the normal to the ab plane": 3.9, "at 12° from a": 17}, "hole_density_of_states_mass_mₑ": 3.0, "effective_density_of_valence_states_at_300_K_per_cm3": 1.3e+20, "valence_top_at": "zone-boundary point k = (0.5, 0, −0.5)", "distance_to_the_next_valence_band_eV": 0.04}, "structure": {"cell": {"a": 6.411, "b": 3.826, "c": 8.964, "beta": 95.92}, "sites": [["Cd", "2e", 0.0687, 0.25, 0.3253], ["H", "2e", 0.2903, 0.25, 0.0356], ["Cl", "2e", 0.0907, 0.25, 0.8407], ["Cl", "2e", 0.4105, 0.25, 0.1648], ["Cl", "2e", 0.7565, 0.25, 0.501]], "relaxed_in": "r²SCAN+rVV10", "starting_structure": "a calculated one from the Alexandria database"}, "ground_state": {"method": "r²SCAN+rVV10", "program": "dft", "energy_above_hull_meV_per_atom": 15, "magnetic_order": "none"}, "notes_on_the_results": {"notes": ["The remaining notes are on the crystal's structure and ground state.", "The crystal's relaxation moved far from the starting structure."]}, "run_times": {"this_property": ["r²SCAN+rVV10 single point with band energies, 5 runs (10 atoms, 48 k-points): from 7 s (bands at 75 k-points) to 9 s (bands at 320 k-points) on 16 vCPUs (Intel Xeon), summing to 39 s.", "BoltzTraP2, band interpolation and Boltzmann transport (10 atoms, 6 bands, 588 irreducible k-points): 5 s on 4 vCPUs (AMD EPYC).", "Together these used 11 vCPU-minutes."]}}